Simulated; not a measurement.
{"formula": "Mn2FeGe", "space_group": "F-43m", "property": "Bader charges", "method": {"name": "r²SCAN, with Bader's analysis of the density", "program": "our DFT code", "known_error": "In our tests on over 100 crystals, our DFT code's and VASP's mean charges of an element differed by 0.01 e in the median, and by about 0.3 e at most, in perchlorates, where our DFT code's match a calculation with all the electrons."}, "notes": ["A Bader charge is not an oxidation state: in a salt it's usually smaller, and in an alloy it also counts how the atoms share the space.", "Our own script averages the atoms' charges, and gives any maximum of the density on a bond between two like atoms of a non-metal or metalloid to those atoms.", "Electrons between the atoms, as in an electride, count as an atom's unless the density has a maximum there.", "The remaining notes are on the crystal's structure and ground state.", "r²SCAN puts the magnetic metals Cr, Fe and Co too low in energy beside many of their compounds, so one that has been made can seem unstable, most of all where that element is among its competing phases.", "r²SCAN can give a metal moments that are too large, or that the real one lacks, and can choose the wrong order.", "r²SCAN's large moments on Mn made several metals' volumes over 5% too large in our tests."], "caution": "The crystal's structure or ground state is in some doubt; see the notes after the results.", "values": {"mean_charges_e": {"Mn": 0.32, "Fe": -0.04, "Ge": -0.61}, "mean_basin_volumes_Å3": {"Mn": 11.6, "Fe": 12.2, "Ge": 16.0}}, "structure": {"cell": {"a": 5.907}, "sites": [["Mn", "4a", 0, 0, 0], ["Mn", "4c", 0.25, 0.25, 0.25], ["Fe", "4b", 0.5, 0.5, 0.5], ["Ge", "4d", 0.75, 0.75, 0.75]], "relaxed_in": "r²SCAN", "starting_structure": "a calculated one from the Open Quantum Materials Database"}, "ground_state": {"method": "r²SCAN", "program": "our DFT code", "energy_above_hull_meV_per_atom": 88, "magnetic_order": "antiferromagnetic"}, "notes_on_the_results": {"notes": ["The remaining notes are on the crystal's structure and ground state.", "Another structure of this formula, one built by analogy with a form of Co₂FeGe, in space group Fm-3m, lies 25 meV per atom below the crystal.", "In its magnetic order, a distortion strains the crystal by up to 1.7% and shifts atoms by up to 0.03 Å, which is averaged out in the structure that is given."]}, "run_times": {"this_property": ["Our DFT code, r²SCAN single point with Bader charges (8 atoms, 2,048 k-points, spin-polarised): 69 s on 16 vCPUs (AMD EPYC)."]}}